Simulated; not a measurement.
{"formula": "YZrCu4", "space_group": "P4/mmm", "property": "Bader charges", "method": {"name": "r²SCAN, with Bader's analysis of the density", "program": "our DFT code", "known_error": "In our tests on over 100 crystals, our DFT code's and VASP's mean charges of an element differed by 0.01 e in the median, and by about 0.3 e at most, in perchlorates, where our DFT code's match a calculation with all the electrons."}, "notes": ["Sites are numbered by element in the order of the structure's list, and are given only where an element's atoms differ by 0.05 e or more.", "A Bader charge is not an oxidation state: in a salt it's usually smaller, and in an alloy it also counts how the atoms share the space.", "Our own script averages the atoms' charges, and gives any maximum of the density on a bond between two like atoms of a non-metal or metalloid to those atoms.", "Electrons between the atoms, as in an electride, count as an atom's unless the density has a maximum there.", "The remaining notes are on the crystal's structure and ground state.", "r²SCAN can give a metal moments that are too large, or that the real one lacks, and can choose the wrong order."], "caution": "The crystal's structure or ground state is in some doubt; see the notes after the results.", "structure": {"cell": {"a": 3.355, "c": 8.683}, "sites": [["Y", "1a", 0, 0, 0], ["Zr", "1d", 0.5, 0.5, 0.5], ["Cu", "2g", 0, 0, 0.3298], ["Cu", "2h", 0.5, 0.5, 0.1936]], "relaxed_in": "r²SCAN", "starting_structure": "a calculated one from the Open Quantum Materials Database"}, "values": {"mean_charges_e": {"Y": 1.51, "Zr": 1.41, "Cu": -0.73}, "charges_of_unlike_sites_e": {"Cu1": -0.68, "Cu2": -0.78}, "mean_basin_volumes_Å3": {"Y": 15.2, "Zr": 14.7, "Cu": 17.0}}, "ground_state": {"method": "r²SCAN", "program": "our DFT code", "energy_above_hull_meV_per_atom": 87, "magnetic_order": "antiferromagnetic", "kind_of_order_is_decided_in_this_method": false}, "notes_on_the_results": {"notes": ["The remaining notes are on the crystal's structure and ground state.", "The magnetic order is undecided, since the lowest states are too close to rank with confidence."]}, "run_times": {"this_property": ["Our DFT code, r²SCAN single point with Bader charges (12 atoms, 484 k-points, spin-polarised): 40 s on 16 vCPUs (Intel Xeon)."]}}